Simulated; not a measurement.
{"formula": "Bi2Se3", "space_group": "R-3m", "property": "core-level shift in X-ray photoemission", "of": {"line": "Se 3d", "reference": "2H-NbSe₂, in space group 194"}, "method": {"name": "r²SCAN without spin–orbit coupling, with a core electron taken out of one atom in a supercell of 80 atoms, and the valence electrons relaxed (ΔSCF). Our own script subtracts the reference crystal's result", "program": "VASP 6.6.1, with our DFT code and pydefect 0.10.1 for a charged supercell's images", "known_error": "In our tests on 31 lines of mostly covalent crystals with a gap and no oxygen or halogen, it missed the measured shifts by 0.3 eV on average, usually too high, and by about 0.9 in diamond, AlN and ZnS, while in ionic oxides most shifts were about 1 eV too high."}, "notes": ["The hole leaves the supercell charged. The screening part includes a correction of +0.10 eV for its periodic images, with the electrons' permittivity of 11.2 to 17.9 that our DFT code gives in r²SCAN.", "Counted from the valence band's top, as the known error's measurements of such crystals are too, a shift tells as much of that top as of the atom's charge. Counted from the Fermi level, as most spectra are, the line would lie higher by up to that top's real distance from the conduction band. The top is r²SCAN's, whose error differs between kinds of state, so a small shift between two crystals with unlike tops may be the functional's.", "The sites of Se are numbered as the structure lists them, and a value without a site is the mean over its atoms.", "A positive shift is a higher binding energy than the reference's. The initial-state part is from the level's depth in the ground state, and the screening part is positive where the hole is screened less well than in the reference. Satellites, vibrations and surfaces are left out.", "The level's depth is from the crystal's own cell, and the screening part from two runs of the supercell with the same settings, with the hole and without. There the hole's atom is a species of its own, and the others may have softer PAW files.", "The reference was calculated at its measured structure.", "The remaining notes are on the crystal's structure and ground state.", "Without spin–orbit coupling, the gap in r²SCAN+rVV10 of a compound of Pb, Bi or Po can be far wider than the real one, as it is in PbTe and Bi₂Te₃.", "With spin–orbit coupling a gap in r²SCAN+rVV10 is usually too narrow, so it needn't be nearer the real one than the gap without."], "values": {"binding_energy_from_the_valence_band_top_eV": 53.17, "binding_energy_shift_eV": 0.07, "initial_state_part_eV": 0.03, "screening_part_eV": 0.04, "binding_energy_from_the_valence_band_top_by_site_eV": {"Se1": 53.14, "Se2": 53.18}, "binding_energy_shift_by_site_eV": {"Se1": 0.04, "Se2": 0.08}, "initial_state_part_by_site_eV": {"Se1": -0.07, "Se2": 0.08}, "screening_part_by_site_eV": {"Se1": 0.11, "Se2": 0.01}, "counted_from": "the valence band's top", "reference_counted_from": "the Fermi level"}, "structure": {"cell": {"a": 4.144, "c": 29.345}, "sites": [["Bi", "6c", 0, 0, 0.3992], ["Se", "3a", 0, 0, 0], ["Se", "6c", 0, 0, 0.2145]], "relaxed_in": "r²SCAN+rVV10", "starting_structure": "a measured one from the Crystallography Open Database"}, "ground_state": {"method": "r²SCAN+rVV10", "program": "our DFT code", "energy_above_hull_meV_per_atom": 0, "magnetic_order": "none"}, "run_times": {"this_property": ["Our DFT code, r²SCAN DFPT permittivity and Born charges with their ground state (5 atoms, 338 k-points, further k-points of its own for the field's response): 58 s on 16 vCPUs (Intel Xeon).", "pydefect, image-charge correction: 2 s on 4 vCPUs (AMD EPYC).", "Its runs, timed or not, include those on its reference."]}}